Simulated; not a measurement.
{"step": "RuO(C2H5)F3* → RuO(C2H4)F3* + H*", "face": "Ru(0001)", "about": "Part of a network of reactions for the thermal atomic layer deposition of Ru on itself. The slab was cut from the crystal at rev-vdW-DF2's lattice (a = 2.711, c = 4.276 Å), and is 6.4 Å thick, with its lowest 50% of atoms held. In rev-vdW-DF2's tests of this slab with Cl, CO and an adatom, a finer k-mesh than the energies' moved an energy of adsorption by up to 0.01 eV (0.5%), a wider cell (where the site was the same) by 0.01 eV (0.6%), and more held layers by 0.07 eV (3.3%), where the percentages are of those energies' mean size.", "method": "Plane-wave PAW DFT in our DFT code. rev-vdW-DF2 made the structures and vibrations, from starts that learned potentials proposed, and r²SCAN+rVV10, optB88-vdW and RPBE are single points on those structures. optB88-vdW is close kin to rev-vdW-DF2, so their agreement shows little, and RPBE has no dispersion, so it binds large fragments too weakly. A star marks what is adsorbed. Each fragment is alone in its cell on a clean face, where a film that grows is crowded and rough. Energies are electronic, with no zero-point energy unless they say so. The slab is Ru64, with its lowest 32 atoms held, in a cell of 1.02 nm² by 25 Å, with a dipole correction. Its k-mesh is 2×2 shifted for structures and 3×3 shifted for energies, which are extrapolated from a Gaussian smearing of 0.2 eV. Each energy had a search for lower electronic states. rev-vdW-DF2's also tested for a magnet, and the other methods have spin only where it found one. Wavenumbers are with the slab held still, so by the reduced mass the stretch of a bond to one of its atoms is too low, by up to about half where that atom is much the lighter. Reactants and products are each at their lowest found, and apart, from runs that aren't among those timed here. Atoms count as bonded within 1.22 times the sum of their covalent radii plus 0.1 Å, and hollows of different stacking aren't told apart.", "search": "The learned potential PET-MAD began 18 scans and 40 guesses with the bonds half made, and refined the lowest, which it also tried at 24 other places. Another learned potential climbed from 32 copies of the lowest tops. DFT tried 3 of the lowest paths, and a lower one may exist. Moves between sites and conformers are taken to be faster than the step. One calculator jumped between all these structures, which is the likely cause of any warning on its trajectory's energy.", "known_errors": ["Against 15 barriers of small molecules on Ru, Rh, Ir and NiAl, derived from measurements (three are those of functionals that match molecular beams, one of them RPBE), the mean absolute error was 0.41 eV (46% of the mean size) in rev-vdW-DF2, 0.50 (55%) in r²SCAN+rVV10, 0.35 (39%) in optB88-vdW and 0.16 (18%) in RPBE. On average rev-vdW-DF2 put the 7 from the gas 0.56 eV (77%) too low, the 5 splittings on the surface 0.29 eV (31%) too low and the 3 recombinations 0.28 eV (22%) too high. In rev-vdW-DF2, 29 differences between them of over 0.2 eV (0.87 on average) were 58% off, and 86% had the right sign. So rev-vdW-DF2 missed our pass mark (0.2 eV and 25%, with differences under 50% off and 85% right in sign). RPBE met it. Trends between faces are barely tested. No measured case had a halogen, a precursor or a large ligand, or was on Mo or a silicide.", "In all 26 whole reactions that were checked against tabulated enthalpies (of metal halides, carbonyls and RuO₄), all four methods put the way from the gaseous precursor to the film too far uphill, by a mean 1.6 to 1.9 eV a molecule (47% to 57% of the mean size). Their spread doesn't show this error, and how it's shared among the steps is unknown.", "A random 162 steps were searched again on PET-MAD alone, about three times as hard and from another seed. In rev-vdW-DF2 its top was over 0.1 eV lower (about 14% of a typical barrier) in 24, and that much higher in 11. Only 10 of the lower ones were converged saddles that lead to the products, and those were at most 0.5 eV lower.", "As a test of the program alone, VASP made r²SCAN+rVV10 single points on the same structures for 1099 steps of smaller fragments without spin. Its barriers differed from our DFT code's by a mean 0.004 eV (0.6% of their mean size), and by at most 0.03."], "outcome": "The top is a saddle that was converged on DFT's forces, with a negative curvature along its mode. DFT relaxations from its two sides gave the structures before and after it. Those could stop at 0.05 eV/Å, so either may be a shelf and no true minimum.", "top_above_the_reactants_eV": {"rev-vdW-DF2": 0.76, "r²SCAN+rVV10": 0.8, "optB88-vdW": 0.87, "RPBE": 1.0, "range": "0.24 eV, 28% of their mean size (0.11 eV without RPBE)"}, "reaction_energy_eV": {"rev-vdW-DF2": -0.19, "r²SCAN+rVV10": -0.25, "optB88-vdW": -0.06, "RPBE": 0.09, "range": "0.34 eV, 231% of their mean size (0.19 eV without RPBE)", "signs": "differ, but only by RPBE's"}, "rates": {"about": "By transition-state theory, at kT/h over the highest in free energy of the top and the two sides, with no tunnelling, diffusion or count of equivalent paths. Where two fragments meet, a constant is per site, and is to be multiplied by both coverages. The adsorbate's atoms vibrate harmonically on a rigid slab, with imaginary modes and those under 50 cm⁻¹ raised to that, which understates the entropy of what is loosely bound.", "°C": [200, 300, 400], "forward": {"rev-vdW-DF2_zero_point_change_to_the_top_eV": -0.16, "rev-vdW-DF2_prefactor_over_the_top_at_300_°C_per_s": "1.8e+12", "log10_rate_constant_per_s": {"rev-vdW-DF2": [5.8, 6.9, 7.8], "r²SCAN+rVV10": [5.4, 6.6, 7.5], "optB88-vdW": [4.6, 6.0, 7.0], "RPBE": [3.2, 4.8, 6.0], "range": [2.6, 2.1, 1.8], "range_without_RPBE": [1.2, 0.9, 0.8]}}, "backward": {"rev-vdW-DF2_zero_point_change_to_the_top_eV": -0.01, "rev-vdW-DF2_prefactor_over_the_top_at_300_°C_per_s": "8.0e+12", "log10_rate_constant_per_s": {"rev-vdW-DF2": [2.8, 4.6, 5.9], "r²SCAN+rVV10": [1.7, 3.7, 5.1], "optB88-vdW": [3.0, 4.8, 6.0], "RPBE": [3.2, 4.9, 6.1], "range": [1.5, 1.2, 1.0], "range_without_RPBE": [1.3, 1.1, 0.9]}}}, "in_rev-vdW-DF2": {"apart": {"RuO(C2H5)F3*": "Ru to 3 Ru; C to 1 Ru; H to 1 Ru; F to 1 Ru (×2); O to 2 Ru", "RuO(C2H4)F3*": "Ru to 3 Ru; C to 3 Ru; H to 1 Ru; C to 1 Ru; F to 1 Ru (×2); O to 2 Ru", "H*": "H to 3 Ru"}, "along_the_path": {"before": {"eV_against_the_top_on_the_structures_mesh": -0.75, "parting_C5–H8_Å": 1.1, "bonded": "Ru to 3 Ru; C to 1 Ru; H to 1 Ru; F to 1 Ru (×2); O to 2 Ru"}, "top": {"eV_against_the_top_on_the_structures_mesh": 0.0, "parting_C5–H8_Å": 1.61, "bonded": "Ru to 3 Ru; C to 1 Ru (×2); H to 1 Ru (×2); F to 1 Ru (×2); O to 2 Ru"}, "after": {"eV_against_the_top_on_the_structures_mesh": -0.59, "parting_C5–H8_Å": 2.71, "bonded": "Ru to 3 Ru; C to 1 Ru (×2); H to 1 Ru; H to 3 Ru; F to 1 Ru (×2); O to 2 Ru"}}, "at_the_top": {"bonds_to_the_slab_Å": {"Ru1–Ru(s)": [2.5, 2.54, 2.69], "C2–Ru(s)": [2.27], "H4–Ru(s)": [1.86], "C5–Ru(s)": [2.29], "H8–Ru(s)": [1.65], "F9–Ru(s)": [2.05], "F11–Ru(s)": [2.1], "O12–Ru(s)": [2.02, 2.14]}, "own_bonds_Å": {"Ru1–C2": 2.05, "C2–H4": 1.21, "C2–C5": 1.51, "Ru1–F9": 2.36, "Ru1–F10": 1.91, "Ru1–F11": 2.08, "Ru1–O12": 2.02}, "bader_charge_e": -1.67, "bader_charges_e": {"Ru1": 1.19, "C2": -0.25, "C5": -0.13, "F9": -0.63, "F10": -0.56, "F11": -0.61, "O12": -0.85}, "work_function_eV": {"clean": 5.3, "with_it": 5.85}, "d_band_centre_of_the_bonded_atoms_when_clean_eV": -1.46, "largest_move_of_a_slab_atom_Å": 0.14, "wavenumbers_cm-1": "909i 84 87 118 147 156 170 189 198 214 266 269 292 305 338 378 387 426 450 491 520 572 657 714 904 956 1040 1129 1167 1374 1445 1847 1897 2887 2932 2984", "structure_Å": "Ru1 0.00 0.00 2.00; C2 0.73 1.90 2.25; H3 0.24 2.16 3.21; H4 0.25 2.82 1.64; C5 2.23 2.04 2.30; H6 2.56 3.07 2.53; H7 2.63 1.38 3.09; H8 3.45 1.31 1.55; F9 -0.29 -2.34 1.98; F10 -0.16 -0.20 3.89; F11 1.93 -0.76 2.13; O12 -1.93 0.45 1.62; Ru(s) 1.54 -0.61 0.07; Ru(s) 0.13 1.85 0.06; Ru(s) -1.34 -0.56 -0.03; Ru(s) 2.85 1.83 0.11; Ru(s) 0.05 -2.88 0.03; Ru(s) -2.59 1.80 0.09"}}, "run_times": ["a search for a fragment's poses with the learned potential PET-MAD (76 atoms): 616 s on 16 vCPUs (AMD EPYC).", "a search for a step's saddles with the learned potential PET-MAD (76 atoms): 1,222 s on 16 vCPUs (AMD EPYC).", "rev-vdW-DF2 search for a saddle and its ends in our DFT code, with the learned potential PET-MAD choosing the steps (76 atoms): 2,384 s on 16 vCPUs (Intel Xeon).", "rev-vdW-DF2 relaxation of a slab in our DFT code (64 atoms): 29 s on 16 vCPUs (AMD EPYC).", "rev-vdW-DF2 single point on a slab in our DFT code, with a search for lower electronic states, 3 runs (64 to 76 atoms): 18 to 428 s each on 16 vCPUs (AMD EPYC, Intel Xeon).", "r²SCAN+rVV10 single point on a slab in our DFT code, with a search for lower electronic states, 2 runs (64 to 76 atoms): 115 to 237 s each on 16 vCPUs (AMD EPYC).", "optB88-vdW single point on a slab in our DFT code, with a search for lower electronic states, 2 runs (64 to 76 atoms): 35 to 75 s each on 16 vCPUs (AMD EPYC).", "RPBE single point on a slab in our DFT code, with a search for lower electronic states, 2 runs (64 to 76 atoms): 31 to 50 s each on 16 vCPUs (AMD EPYC).", "searches for saddles and their ends with a learned potential, and not DFT (76 atoms): 19 s on one shared H100.", "rev-vdW-DF2 force constants of an adsorbate by finite differences in our DFT code, 2 runs (76 atoms): 548 to 1,808 s each on 16 vCPUs (AMD EPYC, Intel Xeon)."]}